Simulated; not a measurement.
{"formula": "ScZrTi2As2", "space_group": "I4mm", "property": "surface energy and work function", "of": {"face": "(1 0 3)", "terminations": ["half a plane of As, with Zr at 1.07 Å beneath it as cut", "half a plane of As, with Ti at 0.31 Å, As at 0.63 Å and Sc at 1.70 Å beneath it as cut"]}, "method": {"name": "r²SCAN on a slab", "program": "dft", "known_error": "In our r²SCAN tests on four faces of Fe and Ni, work functions were 0.25 to 1.0 eV too low, and Fe's mean surface energy matched measurement; other magnets' are untested."}, "notes": ["The slab was started in the crystal's magnetic order, and no other was tried at the face.", "The surface stress is rough: in our test on one face of a metal, it went from 0.8 to 1.9 N/m with the mesh and the thickness.", "The moments are sizes, for each element's outermost atoms, however deep those lie. Each is within a sphere whose radius is about 0.4 of its atom's shortest bond, so a change in that bond at the face changes the value by that alone.", "The cut leaves half of one plane on each side, and a face that ends in a whole plane can have very different values.", "The slab's two sides differ, so its energy and stress are their means, and any pair of numbers is in the order of the terminations.", "The slab is bare and stoichiometric. A learned potential (PET-OMat) chose its cut and starting positions, from which r²SCAN relaxed it, with its middle held. A reconstruction may have been missed, and no other thickness was tried."], "caution": "The crystal's structure or ground state is in some doubt; see the notes after the results.", "structure": {"cell": {"a": 3.799, "c": 14.786}, "sites": [["Sc", "2a", 0, 0, 0], ["Zr", "2a", 0, 0, 0.3566], ["Ti", "4b", 0, 0.5, 0.1793], ["As", "2a", 0, 0, 0.5476], ["As", "2a", 0, 0, 0.8103]], "relaxed_in": "r²SCAN", "starting_structure": "a calculated one, made by putting other elements into a structure from the Materials Project or the Crystallography Open Database and relaxing it with the learned potential PET-OMat", "slab": {"atoms": 48, "thickness_A": 12.0, "surface_cell": {"a": 7.6, "b": 9.53, "gamma": 78.5}}}, "values": {"mean_surface_energy_J_per_m2": 1.84, "work_function_eV": [3.8, 3.9], "mean_tensile_surface_stress_averaged_over_directions_N_per_m": 1.3, "outer_atoms_move_out_from_slab_middle_A": [{"As": -0.02}, {"As": -0.12}], "moment_within_spheres_of_topmost_atoms_μB": [{"Ti": 1.0}, {"Ti": {"least": 0.94, "greatest": 1.33}}], "their_moment_within_spheres_in_the_crystal_μB": [{"Ti": 0.55}, {"Ti": 0.55}]}, "ground_state": {"method": "r²SCAN", "program": "dft", "energy_above_hull_meV_per_atom": 0, "magnetic_order": "antiferromagnetic"}, "notes_on_the_results": {"notes": ["The cut breaks 8.5 Sc–Ti (3.26 Å), 8.5 Ti–As (2.71 to 2.72 Å), 8.5 Zr–As (2.77 to 2.84 Å), 7.0 Sc–As (2.77 to 2.82 Å), 5.6 Sc–Zr (3.42 to 3.43 Å), 5.6 Ti–Ti (2.65 to 2.73 Å), 2.8 Zr–Ti (3.23 to 3.24 Å) and 2.8 Zr–Zr (3.80 Å) bonds per nm², for the two new faces together.", "Another cut of this face gives 1.83 J/m², as the mean of its two sides.", "The remaining notes are on the crystal's structure and ground state.", "Only some starts reach its moments, and DFT often gives such a metal moments that the real one lacks, so this one's may not be real.", "In its magnetic order, a distortion shifts atoms by up to 0.03 Å, which is averaged out in the structure that is given."]}, "run_times": {"this_property": ["The learned potential PET-OMat, first guess at the structure, which DFT may not use (24 atoms): 11 s on 4 vCPUs (AMD EPYC).", "The learned potential PET-OMat, screening and relaxations of candidate slabs, 3 runs (at most 96 atoms): from 91 s (1 face) to 3.0 min (10 faces) on 16 vCPUs, summing to 6.1 min.", "r²SCAN relaxation in a fixed cell (48 atoms, 25 k-points, spin-polarised, cell with vacuum, 5 steps): 18 s on one H100 GPU.", "r²SCAN single point, 2 runs (spin-polarised): 3.9 min (24 atoms, 576 k-points) and 6.8 min (48 atoms, 64 k-points, cell with vacuum) on 16 vCPUs (AMD EPYC).", "r²SCAN relaxation in a fixed cell, 4 runs (48 atoms, spin-polarised, cell with vacuum): from 5.3 min (25 k-points, 6 steps) to 25 min (20 k-points, 8 steps) on 16 vCPUs, summing to 70 min.", "r²SCAN single point, 6 runs (spin-polarised): from 5.4 min (24 atoms, 528 k-points) to 20 min (48 atoms, 56 k-points, cell with vacuum) on 16 vCPUs, summing to 79 min.", "Together these used 44 vCPU-hours and 18 s of an H100.", "These runs were for 5 cuts of its faces together."]}}